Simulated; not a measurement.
{"formula": "CsCuZrS3", "space_group": "Cmcm", "property": "relaxed structure and ground state", "method": {"name": "LDA", "program": "dft", "in_general": "The crystal is relaxed with density functional theory in a plane-wave PAW code, using LDA, the local density approximation, with spin. DFT starts from a learned potential's guess (PET-MAD or PET-OMat) where that lies near the starting structure, and from the starting structure too where the guess goes far. A few collinear magnetic orders are tried wherever a moment survives, and the relaxation keeps the starting symmetry unless such an order lowers it. All this is at 0 K, for perfectly ordered crystals, without zero-point energy, spin–orbit coupling, a Hubbard U or long-range dispersion forces.", "caveats": ["Its PAW files were made for PBE, and in tests two programs' LDA formation energies typically differed by 0.01 eV per atom, and by 0.02 in oxides."]}, "values": {"volume_Å3_per_atom": 22.19, "density_g_per_cm3": 4.79, "formation_energy_eV_per_atom": -1.393, "band_gap_eV": 0.49, "least_direct_gap_eV": 0.49, "magnetic_order": "none"}, "structure": {"cell": {"a": 3.693, "b": 14.975, "c": 9.63}, "sites": [["Cs", "4c", 0, 0.2578, 0.25], ["Cu", "4c", 0, 0.5328, 0.25], ["Zr", "4a", 0, 0, 0], ["S", "4c", 0, 0.9428, 0.25], ["S", "8f", 0, 0.3866, 0.5533]], "relaxed_in": "LDA", "starting_structure": "a calculated one from the Alexandria database", "before_relaxation": {"space_group": "Cmcm", "cell": {"a": 3.808, "b": 15.649, "c": 9.885}, "sites": [["Cs", "4c", 0, 0.2571, 0.25], ["Cu", "4c", 0, 0.532, 0.25], ["Zr", "4a", 0, 0, 0], ["S", "4c", 0, 0.9441, 0.25], ["S", "8f", 0, 0.3905, 0.5526]]}}, "notes_on_the_results": {"notes": ["Relaxed CsCuZrS₃: space group Cmcm, 12 atoms in the primitive cell, 22.19 Å³ per atom, 4.79 g/cm³", "Neighbours: Cs has 8 S (2 at 3.33, 4 at 3.42 and 2 at 3.50 Å). Cu has 4 S (2 at 2.25 and 2 at 2.29 Å) and 4 Zr at 3.07 Å [CuS₄ tetrahedron, angles 108 to 115°]. Zr has 6 S at 2.56 Å and 4 Cu at 3.07 Å [ZrS₆ octahedron]. S1 has 2 Cu at 2.29 Å (108° apart), 2 Zr at 2.56 Å and 2 Cs at 3.33 Å. S2 has 1 Cu at 2.25 Å, 2 Zr at 2.56 Å and 3 Cs (2 at 3.42 and 1 at 3.50 Å). The shortest Cs–Cs distance is 3.69 Å, Cu–Cu 3.69 Å, Zr–Zr 3.69 Å and Cs–Cu 3.84 Å.", "Formation energy: −1.393 eV per atom, from bcc Cs (space group Im-3m), fcc Cu (space group Fm-3m), ω-Zr (space group P6/mmm; LDA puts this form 15 meV per atom lower than hcp Zr) and orthorhombic S₈ (space group Fddd).", "Magnetism: no moments survive from a start with parallel spins.", "Band gap (LDA): 0.49 eV, direct, at Γ."]}, "run_times": {"this_calculation": ["The learned potential PET-MAD, first guess at the structure, which DFT may not use (12 atoms): 10 s on 4 vCPUs (Intel Xeon).", "LDA single point, 3 runs (12 atoms): from 8 s (48 k-points, spin-polarised) to 9 s (192 k-points) on 4 vCPUs (AMD EPYC), summing to 25 s.", "LDA relaxation (12 atoms, 81 k-points, 5 steps): 16 s on 4 vCPUs (Intel Xeon).", "LDA single point with band energies (12 atoms, 120 k-points, bands at 118 k-points): 12 s on 16 vCPUs (Intel Xeon).", "LDA single point with band energies (12 atoms, 120 k-points, bands at 4 k-points): 7 s on 4 vCPUs (AMD EPYC).", "Together these used 7.1 vCPU-minutes."]}}